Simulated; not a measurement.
{"material": "amorphous Y₅₆Hf₂₇Al₁₂Ta₅ oxide", "family": "amorphous high-κ oxides", "design": {"base": "Y", "second": "Hf", "second_percent": 27, "third": "Al", "third_percent": 12, "fourth": "Ta", "fourth_percent": 5, "nitrogen": 0}, "nominal_atomic_percent": {"Al": 4.47, "Hf": 10.06, "O": 62.76, "Ta": 1.86, "Y": 20.86}, "method": "One cell of this glass, which learned potentials quenched from the melt and DFT then relaxed. One cell's values scatter about the glass's. Springs kept the hot anions from pairing. So fast a quench leaves more disorder than a real glass has, and the composition may really crystallise or unmix. VASP then calculated the cells in r²SCAN+rVV10 at one k-point, without spin. A cell counts as relaxed if no force is over 0.15 eV/Å. A learned potential proposes how the ions follow a strain or a field, and directions in which it slides are pinned. That can leave one cell's modulus a fifth too high. The moduli are Voigt's averages, an upper bound. Neighbours are counted within 1.32 times the cation's usual distance to its three nearest anions, and their means are over the cations. The mean bond length averages each kind of bond's median. The formation energy is from the elements' crystals and molecules, whose runs had their own cutoff and k-meshes, with no correction. The electrons' responses are plain r²SCAN's. The spectrum is of independent electrons on a finer mesh, with the empty bands raised by HSE06's shift. Tauc's line is fitted where α is 30,000 to 200,000 per cm, and no gap is given where it ends well below the cells' lowest transitions. The index is at 633 nm, from ε∞ in a finite field, with that spectrum's dispersion.", "check_against_measurements": {"summary": "Against measurements on dense films and bulk glasses of oxides and oxynitrides, this method's mean error, and its root-mean-square error in a change, were: density 1% low and 5% (45 cases); Young's modulus 18% low and 21% (29 cases); index 1% high and 3% (34 cases); dielectric constant κ 3% low and 37% (76 cases); Tauc gap 13% low and 23% (31 cases, and 1 with no value). Over amorphous materials of all sorts, they were 1% high and 2% for 50 bond lengths, and 1% high and 13% for 53 coordination numbers. No formation energy or thermal conductivity was compared.", "properties": {"density": {"bar": "met", "least_change_taken_as_resolved": "12%"}, "Young's modulus": {"bar": "missed, with an error in a change of 21% (23% among films), against a bar of 11% and 64% for predicting no change", "least_change_taken_as_resolved": "26%"}, "refractive index": {"bar": "missed, with an error in a change of 4.1% among films, against a bar of 3.5% and 19% for predicting no change", "least_change_taken_as_resolved": "7%"}, "dielectric constant κ": {"bar": "missed, with an error in a change of 37% (45% among films), against a bar of 15% and 90% for predicting no change", "least_change_taken_as_resolved": "57%"}, "Tauc gap": {"bar": "missed, with an error in a change of 23%, against a bar of 9% and 39% for predicting no change", "least_change_taken_as_resolved": "26%"}, "mean bond length": {"bar": "missed, with an error in a change of 2.7% among films, against a bar of 2% and 22% for predicting no change", "least_change_taken_as_resolved": "4%"}, "mean coordination number": {"bar": "missed, with an error in a change of 13% (15% among films), against a bar of 10% and 69% for predicting no change", "least_change_taken_as_resolved": "17%"}}}, "atoms_in_the_cell": {"Al": 4, "Hf": 10, "O": 64, "Ta": 2, "Y": 22}, "density_g_per_cm3": 6.404, "youngs_modulus_gpa": 120.745, "mean_coordination": 6.237, "mean_bond_length_angstrom": 2.209, "formation_energy_ev_per_atom": -3.716, "static_dielectric_constant": 18.892, "refractive_index": 2.003, "tauc_gap_ev": 5.102, "bulk_modulus_gpa": 104.085, "shear_modulus_gpa": 46.204, "electronic_dielectric_constant": 3.897, "hse06_gap_between_levels_at_gamma_ev": 5.01, "failures": [], "structure_from_the_learned_potential": {"cubic_cell_side_angstrom": 11.075, "positions_angstrom": {"Al": [[10.505, 5.198, 5.556], [5.289, 8.925, 3.074], [1.303, 8.693, 2.053], [1.115, 5.185, 2.949]], "Hf": [[5.759, 6.83, 7.756], [8.311, 3.225, 5.195], [5.172, 0.947, 1.145], [2.331, 2.957, 10.732], [2.582, 8.559, 7.541], [8.047, 9.137, 5.582], [11.019, 0.922, 10.336], [10.478, 0.538, 5.692], [9.426, 6.864, 2.26], [8.1, 1.511, 0.088]], "O": [[3.871, 2.616, 9.519], [9.177, 5.005, 4.356], [3.238, 4.304, 4.841], [9.191, 6.397, 0.241], [9.81, 0.636, 0.956], [7.216, 0.394, 1.606], [2.033, 7.972, 0.603], [2.822, 5.54, 2.527], [3.077, 10.03, 8.811], [1.906, 0.9, 10.2], [11.004, 5.522, 1.744], [5.139, 7.882, 1.662], [10.61, 2.637, 4.981], [7.688, 0.254, 9.598], [6.287, 2.403, 0.109], [5.274, 6.13, 5.784], [8.16, 8.467, 1.527], [6.644, 8.638, 4.207], [5.88, 7.862, 9.581], [9.497, 2.449, 9.871], [4.734, 10.619, 10.91], [7.563, 6.054, 2.415], [1.101, 1.403, 6.5], [2.805, 1.624, 4.396], [8.932, 1.624, 6.542], [8.392, 10.745, 4.45], [1.61, 7.431, 8.943], [8.754, 3.277, 1.148], [0.725, 4.32, 6.528], [5.486, 2.391, 2.738], [1.993, 10.303, 1.968], [0.61, 5.969, 4.408], [3.027, 3.057, 6.893], [4.924, 0.583, 7.662], [2.605, 4.95, 10.579], [9.293, 7.987, 4.134], [9.94, 9.7, 6.379], [4.936, 10.712, 2.848], [10.697, 8.447, 1.686], [10.993, 9.912, 10.254], [7.315, 9.999, 7.255], [4.402, 5.41, 8.246], [1.723, 9.672, 6.106], [10.245, 6.659, 6.562], [10.95, 0.17, 3.792], [1.247, 3.462, 3.328], [1.115, 3.183, 9.097], [0.502, 2.655, 0.675], [6.493, 2.07, 5.573], [4.01, 8.649, 4.218], [7.332, 5.752, 8.863], [8.355, 2.272, 3.469], [9.375, 7.872, 8.901], [10.595, 0.658, 8.381], [4.57, 8.399, 7.34], [9.063, 4.438, 6.845], [7.627, 7.22, 6.676], [6.376, 3.338, 7.904], [6.642, 4.285, 4.461], [1.605, 8.266, 3.676], [5.614, 5.222, 0.558], [10.413, 5.332, 9.032], [3.42, 2.019, 1.145], [2.203, 6.864, 6.462]], "Ta": [[9.012, 6.197, 8.029], [1.742, 2.942, 5.421]], "Y": [[2.634, 10.061, 10.949], [3.273, 6.641, 4.643], [6.963, 3.948, 2.132], [3.494, 3.214, 2.953], [10.427, 2.917, 7.84], [5.491, 4.02, 9.704], [2.05, 5.259, 8.241], [10.195, 4.342, 11.023], [2.677, 10.39, 4.066], [11.023, 7.718, 10.453], [6.941, 7.139, 0.339], [9.245, 10.023, 8.549], [9.177, 10.085, 2.385], [3.669, 6.446, 0.758], [6.629, 0.82, 3.854], [0.228, 8.089, 5.318], [10.513, 2.193, 2.691], [6.929, 1.312, 7.588], [7.21, 6.347, 4.591], [5.059, 3.877, 6.202], [5.403, 9.912, 8.865], [2.91, 1.196, 8.103]]}}, "structure_relaxed_by_dft": {"cubic_cell_side_angstrom": 11.072, "positions_angstrom": {"Al": [[10.475, 5.23, 5.537], [5.285, 8.961, 3.082], [1.312, 8.679, 2.048], [1.131, 5.178, 2.946]], "Hf": [[5.751, 6.819, 7.739], [8.296, 3.238, 5.179], [5.17, 0.949, 1.154], [2.352, 2.932, 10.708], [2.593, 8.538, 7.542], [8.073, 9.152, 5.609], [11.011, 0.911, 10.365], [10.391, 0.544, 5.638], [9.449, 6.817, 2.277], [8.096, 1.502, 0.118]], "O": [[3.879, 2.513, 9.496], [9.167, 5.048, 4.312], [3.226, 4.316, 4.852], [9.205, 6.368, 0.251], [9.799, 0.61, 0.988], [7.21, 0.387, 1.636], [2.041, 7.954, 0.601], [2.835, 5.533, 2.516], [3.089, 10.008, 8.814], [1.9, 0.895, 10.169], [11.035, 5.495, 1.716], [5.159, 7.854, 1.721], [10.541, 2.62, 4.926], [7.688, 0.254, 9.618], [6.291, 2.412, 0.128], [5.278, 6.151, 5.757], [8.182, 8.436, 1.524], [6.688, 8.812, 4.177], [5.795, 7.815, 9.61], [9.489, 2.437, 9.891], [4.732, 10.617, 10.912], [7.565, 6.053, 2.407], [1.028, 1.432, 6.491], [2.804, 1.623, 4.41], [8.911, 1.667, 6.575], [8.487, 10.829, 4.543], [1.623, 7.399, 8.948], [8.774, 3.263, 1.163], [0.683, 4.322, 6.485], [5.485, 2.367, 2.768], [1.987, 10.296, 1.95], [0.58, 5.988, 4.375], [2.985, 3.063, 6.905], [4.913, 0.547, 7.609], [2.811, 4.891, 10.532], [9.29, 8.019, 4.125], [9.955, 9.697, 6.404], [4.901, 10.728, 2.834], [10.707, 8.405, 1.694], [11.009, 9.899, 10.267], [7.33, 10.011, 7.276], [4.394, 5.384, 8.164], [1.75, 9.68, 6.122], [10.237, 6.688, 6.549], [10.99, 0.144, 3.779], [1.242, 3.463, 3.358], [1.103, 3.248, 9.115], [0.522, 2.629, 0.666], [6.498, 2.091, 5.578], [4.041, 8.677, 4.262], [7.315, 5.77, 8.835], [8.315, 2.275, 3.454], [9.36, 7.869, 8.916], [10.592, 0.671, 8.416], [4.578, 8.391, 7.34], [9.049, 4.467, 6.798], [7.613, 7.25, 6.653], [6.341, 3.345, 7.934], [6.627, 4.31, 4.452], [1.633, 8.264, 3.672], [5.645, 5.21, 0.576], [10.377, 5.311, 9.008], [3.42, 2.026, 1.152], [2.186, 6.865, 6.436]], "Ta": [[8.999, 6.206, 8.009], [1.709, 2.939, 5.411]], "Y": [[2.627, 10.054, 10.933], [3.282, 6.662, 4.62], [6.962, 3.932, 2.14], [3.509, 3.213, 2.971], [10.41, 2.923, 7.856], [5.399, 4.022, 9.723], [2.059, 5.239, 8.187], [10.202, 4.321, 11.012], [2.662, 10.402, 4.058], [11.023, 7.701, 10.463], [6.967, 7.108, 0.343], [9.256, 10.031, 8.564], [9.168, 10.037, 2.428], [3.709, 6.456, 0.75], [6.623, 0.787, 3.883], [0.248, 8.109, 5.315], [10.494, 2.182, 2.664], [6.911, 1.329, 7.609], [7.191, 6.38, 4.559], [5.042, 3.884, 6.209], [5.411, 9.894, 8.873], [2.888, 1.142, 8.054]]}}, "run_times": ["melt and quench on the learned potential PET-MAD-S 1.6 (with VASP's single points, to correct its pressure), 6 runs (97 to 104 atoms): 6,621 to 14,357 s each on 4 vCPUs (AMD EPYC).", "r²SCAN+rVV10 relaxation in VASP, 6 runs (97 to 104 atoms): 235 to 713 s each on 16 vCPUs (AMD EPYC, Intel Xeon).", "r²SCAN response to a field in VASP, 4 runs (97 to 102 atoms): 1,579 to 2,230 s each on 16 vCPUs (AMD EPYC, Intel Xeon).", "r²SCAN+rVV10 force constants in VASP, 4 runs (97 to 102 atoms): 357 to 1,677 s each on 16 vCPUs (AMD EPYC, Intel Xeon).", "r²SCAN+rVV10 elastic constants in VASP, 6 runs (97 to 104 atoms): 895 to 1,489 s each on 16 vCPUs (AMD EPYC, Intel Xeon).", "HSE06 levels in VASP, 4 runs (97 to 102 atoms): 159 to 689 s each on 16 vCPUs (AMD EPYC, Intel Xeon).", "r²SCAN optical spectrum in VASP, 4 runs (97 to 102 atoms): 713 to 839 s each on 16 vCPUs (Intel Xeon)."]}